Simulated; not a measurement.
{"material": "amorphous SiO₂/largely crystalline HfO₂ with an oxide layer of 75% Mo and 25% Gd", "family": "dipole layers between amorphous silica and largely crystalline hafnia", "design": {"dopant": "Mo", "codopant": "Gd", "share": 25}, "added_cations_1e14_per_cm2": {"Gd": 1.81, "Mo": 5.44}, "method": "Learned potentials made this structure. NEP89 quenched the two films, and PET-MAD relaxed them, and then, with every mass set to 25 u, melted the middle of the stack at 5000 K, held it at 3200 K for 4.5 ps, cooled it to 1400 K in 9 ps and then to 100 K, and relaxed it. r²SCAN in VASP at 420 eV (PAW, Γ point, dipole correction) then relaxed it for up to 12 steps, towards 0.12 eV/Å. Atoms tagged 0 stayed where the potentials put them, and those tagged 2 moved as one body. A threshold shift is the vacuum step of a blank, which is the same stack with a layer of HfO₂, less this stack's. The learned potential is poor for open 4f shells, so it melted Y in place of Gd, and only the DFT relaxation tells the two apart. There Gd is trivalent, with its 4f electrons held in the core, so their levels are left out of the gap. Our DFT code has no PAW file of Eu, Gd or Yb with 4f in the core, so VASP calculated these cells. The undoped ones are our DFT code's.", "check_against_measurements": "This method missed its check: for six elements, differences between mean shifts were 0.32 V off, where 0.25 was allowed and predicting no change gives 0.44. That supports a large change's direction, and not its size. The other quantities are unchecked. Measured with Gd alone, in other stacks: about −0.35 V from a cap of unknown dose, though +0.11 V without the gate's silicon overlayer (Caraveo-Frescas et al., Applied Physics Letters, 2012). No measured shift was compared for Mo.", "limits": "There is no silicon channel, gate metal or fixed charge, and the layer was put at the interface by hand. The potentials have no explicit long-range electrostatics. PET-MAD's energies favour large dipoles more than r²SCAN's do, so it probably exaggerates differences between layers. The slab's free faces can set its gap. The melt's height is fixed by an assumed volume for each oxide, which the added thickness mostly repeats.", "note": "This is one small glass. Its step scatters from glass to glass by 0.6 to 1.2 V, depending on the layer, so only the mean of many is a prediction. A state's shares are of its weight inside VASP's PAW spheres, and another division would give other shares.", "zero_of_the_shifts": "The blank only adds HfO₂ to HfO₂, which should shift nothing, yet its vacuum step lies 0.26 ± 0.05 V from that of the stack with no layer, for an unknown cause. So the zero of these shifts is unsure by about that much, and those from the blank were mostly more negative than the measured ones.", "threshold_shift_of_all_cells_V": {"mean": -0.372, "standard_error": 0.076, "cells": 127, "mean_from_the_stack_with_no_layer": -0.111}, "r2SCAN": {"vacuum_step_hafnia_less_silica_eV": -1.671, "slab_gap_eV": 1.988, "highest_filled_state_shares": {"Si": 0.0, "O": 0.92, "Hf": 0.08, "Mo": 0.0, "Gd": 0.0}, "lowest_empty_state_shares": {"Si": 0.0, "O": 0.25, "Hf": 0.06, "Mo": 0.69, "Gd": 0.0}, "threshold_shift_V": 0.162, "largest_force_left_eV_per_angstrom": 0.223, "dopants": {"Gd": {"effective_coordination_number": 5.35, "oxygen_bond_angstrom": 2.305, "share_of_its_oxygens_on_Si": 0.27, "share_of_its_oxygens_on_Hf": 0.36}, "Mo": {"effective_coordination_number": 4.29, "oxygen_bond_angstrom": 1.81, "share_of_its_oxygens_on_Si": 0.18, "share_of_its_oxygens_on_Hf": 0.57}}, "Si_O_Si_bridges": 44, "oxygens_on_one_Si": 8, "O_O_bonds": 0}, "structure_from_the_learned_potentials": {"cell_angstrom": [10.5, 10.5, 31.0], "elements": "Si O O O O O O Si O Si O O Si O Si Si O O O O O O O Si O Si Si Si O Si O O Si O Si O O O Si Si O O O O O O Si Si O O O O O O Si Si O O O O O Si Si O O O O Si O Si O Si O Hf Hf O Hf Hf Hf O O Hf Hf O O Hf Hf O Hf O O O O O O O Hf O Hf Hf O O O Hf O O O O O O Hf O O Hf O O O Hf O O O Hf O O O Hf O Hf O O O O O O O Hf Hf O Hf Hf O O O O O O O O O O O Mo Gd O O O O O Mo O O Mo O O O O O Mo Mo O O Gd Mo", "tags": "00010101010100010110011010101001110000010110100111100011001011001011111012222121222122121121212221111221221122111111122222211221112121211221211111111111111111111111111111111", "positions_angstrom": [[4.192, 7.309, 6.577], [10.113, 2.678, 7.253], [5.676, 0.878, 5.455], [4.494, 4.191, 12.282], [7.445, 2.252, 6.961], [4.173, 6.674, 12.402], [2.158, 2.069, 6.732], [5.614, 7.417, 12.199], [2.629, 6.923, 6.35], [1.696, 3.13, 14.261], [1.363, 6.406, 8.678], [2.514, 5.191, 10.821], [7.486, 5.762, 8.911], [6.693, 7.176, 8.798], [5.198, 10.013, 6.274], [8.337, 0.336, 10.114], [8.448, 8.192, 6.711], [7.818, 5.135, 10.331], [6.705, 6.231, 12.316], [10.499, 6.681, 6.31], [5.989, 3.708, 5.587], [3.351, 2.473, 10.928], [1.959, 7.752, 10.767], [3.377, 1.341, 7.527], [1.597, 10.249, 11.38], [1.363, 6.176, 7.05], [0.327, 0.708, 11.74], [5.959, 2.256, 6.337], [5.764, 8.508, 13.417], [1.162, 3.162, 7.413], [6.44, 9.789, 7.295], [8.859, 4.941, 12.832], [1.431, 6.284, 10.312], [9.543, 10.477, 11.101], [8.837, 1.728, 7.558], [5.156, 6.067, 6.218], [8.263, 9.516, 9.114], [6.666, 4.734, 7.957], [5.213, 7.354, 9.415], [10.415, 5.296, 12.848], [4.788, 8.552, 5.671], [5.242, 1.647, 12.656], [4.843, 5.863, 10.045], [4.737, 2.256, 7.437], [7.104, 0.81, 11.059], [1.644, 3.34, 8.969], [6.424, 5.077, 6.363], [6.858, 1.762, 12.39], [5.233, 9.167, 17.442], [2.91, 2.366, 13.503], [0.762, 3.961, 13.237], [8.926, 6.031, 8.228], [8.643, 1.626, 9.165], [3.774, 10.405, 6.943], [4.025, 2.636, 12.359], [7.554, 4.878, 11.897], [4.245, 7.67, 8.175], [7.83, 5.786, 5.863], [5.458, 8.236, 10.774], [1.404, 4.589, 6.727], [0.519, 8.418, 12.943], [1.754, 8.788, 11.972], [8.938, 6.659, 6.717], [8.978, 0.225, 6.945], [0.137, 0.992, 13.279], [2.813, 1.052, 9.025], [0.204, 5.903, 11.342], [2.111, 2.168, 9.983], [0.75, 1.981, 10.829], [3.996, 5.419, 11.378], [7.039, 3.364, 12.018], [8.029, 9.513, 7.503], [8.312, 7.012, 21.236], [9.482, 1.63, 25.118], [4.235, 9.463, 24.017], [0.736, 8.024, 25.542], [5.984, 1.628, 25.119], [7.172, 3.418, 20.177], [9.482, 6.879, 25.117], [4.34, 9.762, 21.988], [2.484, 8.347, 23.725], [7.732, 9.466, 24.02], [2.484, 6.876, 25.114], [1.283, 1.45, 21.001], [0.73, 5.584, 25.484], [0.734, 4.213, 24.016], [9.473, 8.82, 21.045], [7.728, 5.586, 25.491], [2.454, 10.418, 21.402], [0.641, 9.56, 21.917], [7.735, 2.778, 25.544], [9.344, 9.116, 14.983], [5.984, 3.099, 23.729], [10.45, 8.03, 19.24], [7.735, 8.027, 25.545], [4.233, 8.024, 25.543], [7.732, 4.216, 24.019], [0.708, 4.355, 21.869], [0.974, 6.517, 18.349], [6.074, 7.134, 21.116], [5.963, 0.677, 19.21], [2.484, 3.096, 23.724], [4.232, 2.775, 25.543], [6.077, 0.166, 21.368], [7.729, 0.337, 25.493], [9.472, 0.377, 23.533], [0.122, 0.074, 16.961], [8.782, 9.896, 19.494], [0.736, 2.775, 25.542], [2.479, 0.372, 23.532], [4.181, 1.714, 18.981], [6.219, 5.204, 20.556], [4.356, 7.036, 22.003], [2.46, 6.793, 21.683], [3.67, 2.241, 16.937], [5.48, 3.348, 19.016], [4.069, 10.228, 15.319], [0.734, 9.463, 24.016], [9.482, 8.351, 23.729], [5.979, 0.376, 23.533], [0.73, 0.334, 25.486], [4.234, 4.214, 24.016], [2.48, 5.622, 23.531], [1.689, 8.966, 15.215], [0.151, 6.281, 14.159], [5.984, 6.876, 25.118], [5.978, 5.625, 23.531], [3.746, 8.49, 18.808], [8.649, 3.155, 18.843], [7.684, 9.51, 21.923], [4.234, 0.333, 25.488], [9.978, 5.415, 19.692], [5.985, 8.349, 23.729], [3.101, 0.02, 18.567], [9.471, 5.626, 23.532], [9.56, 9.134, 17.734], [2.235, 3.108, 21.216], [9.483, 3.1, 23.729], [2.484, 1.627, 25.116], [4.295, 4.919, 19.707], [4.233, 5.582, 25.487], [0.336, 7.004, 21.753], [8.179, 5.416, 17.213], [6.03, 8.92, 20.062], [2.449, 7.65, 17.707], [5.383, 4.082, 15.538], [2.301, 5.885, 19.913], [7.708, 1.328, 13.657], [0.444, 4.769, 17.384], [2.537, 4.321, 15.113], [3.812, 5.119, 17.598], [0.225, 8.061, 14.812], [9.36, 1.078, 14.976], [1.105, 2.145, 15.383], [8.991, 3.065, 15.996], [3.844, 4.328, 21.682], [2.866, 3.308, 19.36], [7.811, 10.487, 17.093], [3.888, 3.956, 16.288], [3.882, 1.496, 20.958], [3.987, 7.405, 15.328], [9.228, 4.107, 17.375], [4.83, 6.877, 19.404], [3.068, 8.95, 12.927], [7.665, 8.092, 18.037], [10.478, 7.479, 16.664], [8.319, 4.355, 21.732], [6.749, 9.605, 18.23], [4.162, 8.774, 14.363], [2.607, 8.535, 20.502], [6.93, 1.952, 21.35], [2.154, 0.474, 16.417], [9.636, 5.6, 21.389]]}, "structure_after_r2SCAN": {"cell_angstrom": [10.5, 10.5, 31.0], "elements": "Si O O O O O O Si O Si O O Si O Si Si O O O O O O O Si O Si Si Si O Si O O Si O Si O O O Si Si O O O O O O Si Si O O O O O O Si Si O O O O O Si Si O O O O Si O Si O Si O Hf Hf O Hf Hf Hf O O Hf Hf O O Hf Hf O Hf O O O O O O O Hf O Hf Hf O O O Hf O O O O O O Hf O O Hf O O O Hf O O O Hf O O O Hf O Hf O O O O O O O Hf Hf O Hf Hf O O O O O O O O O O O Mo Gd O O O O O Mo O O Mo O O O O O Mo Mo O O Gd Mo", "tags": "00010101010100010110011010101001110000010110100111100011001011001011111012222121222122121121212221111221221122111111122222211221112121211221211111111111111111111111111111111", "positions_angstrom": [[4.192, 7.309, 6.577], [10.113, 2.678, 7.253], [5.676, 0.878, 5.455], [4.497, 4.196, 12.208], [7.445, 2.252, 6.961], [4.147, 6.687, 12.404], [2.158, 2.069, 6.732], [5.596, 7.432, 12.211], [2.629, 6.923, 6.35], [1.793, 3.42, 14.272], [1.363, 6.406, 8.678], [2.481, 5.214, 10.833], [7.486, 5.762, 8.911], [6.693, 7.176, 8.798], [5.198, 10.013, 6.274], [8.298, 0.347, 10.113], [8.448, 8.192, 6.711], [7.812, 5.176, 10.341], [6.689, 6.247, 12.346], [10.499, 6.681, 6.31], [5.989, 3.708, 5.587], [3.238, 2.387, 11.03], [2.056, 7.794, 10.681], [3.377, 1.341, 7.527], [1.52, 10.322, 11.2], [1.363, 6.176, 7.05], [0.283, 0.772, 11.72], [5.959, 2.256, 6.337], [5.722, 8.547, 13.409], [1.162, 3.162, 7.413], [6.44, 9.789, 7.295], [8.884, 4.968, 12.798], [1.441, 6.336, 10.297], [9.455, 10.538, 11.18], [8.837, 1.728, 7.558], [5.156, 6.067, 6.218], [8.263, 9.516, 9.114], [6.666, 4.734, 7.957], [5.213, 7.354, 9.415], [10.404, 5.454, 12.832], [4.788, 8.552, 5.671], [5.246, 1.673, 12.674], [4.824, 5.87, 10.033], [4.737, 2.256, 7.437], [7.035, 0.837, 11.015], [1.644, 3.34, 8.969], [6.424, 5.077, 6.363], [6.851, 1.806, 12.343], [5.367, 9.579, 17.365], [2.991, 2.526, 13.628], [0.846, 4.176, 13.212], [8.926, 6.031, 8.228], [8.643, 1.626, 9.165], [3.774, 10.405, 6.943], [4.025, 2.656, 12.379], [7.55, 4.911, 11.9], [4.245, 7.67, 8.175], [7.83, 5.786, 5.863], [5.446, 8.235, 10.777], [1.404, 4.589, 6.727], [0.6, 8.528, 12.813], [1.823, 8.897, 11.814], [8.938, 6.659, 6.717], [8.978, 0.225, 6.945], [0.25, 1.053, 13.275], [2.813, 1.052, 9.025], [0.199, 6.06, 11.331], [2.062, 2.148, 9.984], [0.654, 2.037, 10.779], [3.973, 5.443, 11.357], [7.019, 3.403, 11.987], [8.029, 9.513, 7.503], [8.543, 7.554, 21.096], [9.724, 2.218, 24.887], [4.476, 10.051, 23.786], [0.977, 8.612, 25.31], [6.225, 2.216, 24.888], [7.442, 3.941, 20.001], [9.724, 7.467, 24.886], [4.55, 10.378, 21.737], [2.726, 8.935, 23.494], [7.974, 10.054, 23.789], [2.725, 7.464, 24.883], [1.478, 2.013, 20.739], [0.971, 6.172, 25.253], [0.975, 4.801, 23.784], [9.707, 9.338, 20.862], [7.97, 6.174, 25.259], [2.657, 10.962, 21.111], [0.863, 10.136, 21.688], [7.976, 3.366, 25.313], [9.404, 9.358, 14.866], [6.225, 3.687, 23.498], [10.648, 8.494, 19.08], [7.976, 8.616, 25.314], [4.474, 8.613, 25.312], [7.973, 4.804, 23.787], [0.935, 4.914, 21.652], [1.141, 6.962, 18.17], [6.255, 7.578, 21.024], [6.113, 1.087, 19.062], [2.725, 3.684, 23.492], [4.473, 3.363, 25.312], [6.339, 0.664, 21.176], [7.97, 0.925, 25.262], [9.713, 0.965, 23.302], [0.267, 0.328, 16.787], [8.934, 10.309, 19.276], [0.977, 3.363, 25.311], [2.72, 0.96, 23.301], [4.41, 2.218, 18.827], [6.43, 5.703, 20.33], [4.566, 7.671, 21.925], [2.747, 7.192, 21.426], [3.957, 2.626, 16.759], [5.754, 3.785, 18.854], [4.141, 10.376, 15.221], [0.975, 10.051, 23.785], [9.723, 8.939, 23.498], [6.22, 0.964, 23.302], [0.971, 0.922, 25.254], [4.475, 4.802, 23.785], [2.721, 6.21, 23.3], [1.778, 9.209, 15.024], [0.065, 6.484, 14.114], [6.225, 7.464, 24.886], [6.219, 6.213, 23.3], [3.869, 8.957, 18.686], [8.92, 3.562, 18.704], [7.99, 10.124, 21.734], [4.475, 0.922, 25.257], [10.13, 5.948, 19.485], [6.226, 8.938, 23.498], [3.259, 0.51, 18.618], [9.712, 6.214, 23.301], [9.672, 9.442, 17.57], [2.457, 3.644, 20.937], [9.724, 3.689, 23.498], [2.725, 2.215, 24.885], [4.554, 5.405, 19.393], [4.474, 6.171, 25.256], [0.615, 7.531, 21.536], [8.354, 5.796, 17.086], [6.326, 9.347, 19.978], [2.548, 8.23, 17.546], [5.558, 4.365, 15.121], [2.507, 6.345, 19.605], [7.777, 1.424, 13.572], [0.648, 5.172, 17.237], [2.666, 4.648, 15.015], [4.274, 5.553, 17.292], [0.282, 8.306, 14.664], [9.419, 1.364, 14.955], [1.166, 2.482, 15.405], [9.116, 3.462, 15.834], [3.969, 5.047, 21.389], [3.11, 3.827, 19.089], [7.949, 10.849, 16.901], [4.149, 4.32, 16.036], [4.038, 2.154, 20.799], [3.877, 7.535, 15.244], [9.437, 4.502, 17.207], [4.956, 7.383, 19.329], [3.141, 9.132, 12.732], [7.793, 8.457, 17.887], [10.585, 7.792, 16.546], [8.544, 4.893, 21.54], [6.923, 10.0, 18.11], [4.094, 8.904, 14.282], [2.793, 8.996, 20.377], [7.126, 2.473, 21.119], [2.305, 0.79, 16.302], [9.878, 6.153, 21.205]]}, "run_times": ["melt and quench of 2 cells with the learned potential PET-MAD, 64 runs (173 atoms): 2,677 to 6,083 s each on 4 vCPUs (AMD EPYC, Intel Xeon).", "r²SCAN relaxation in VASP, 128 runs (173 atoms): 1,698 to 10,120 s each on 16 vCPUs (AMD EPYC, Intel Xeon).", "HSE06 single point in VASP, 4 runs (173 atoms): 1,449 to 2,208 s each on 16 vCPUs (AMD EPYC, Intel Xeon)."]}